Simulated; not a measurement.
{"formula": "RbPbCl3", "space_group": "Pm-3m", "property": "a calculation that gave no result", "of": {"calculation": "band gap's change with temperature"}, "method": {"name": "the non-adiabatic theory of Allen, Heine and Cardona, with r²SCAN's electrons and harmonic phonons from displaced atoms in a supercell", "program": "VASP 6.6.1, and our DFT code for the ground state and the response to a field"}, "notes": ["The remaining notes are on the crystal's structure and ground state.", "Without spin–orbit coupling, the gap in r²SCAN+rVV10 of a halide of Tl or Pb is typically about 10% too narrow.", "With spin–orbit coupling a gap in r²SCAN+rVV10 is usually too narrow, so it needn't be nearer the real one than the gap without."], "caution": "The crystal's structure or ground state is in some doubt; see the notes after the results.", "structure": {"cell": {"a": 5.612}, "sites": [["Rb", "1a", 0, 0, 0], ["Pb", "1b", 0.5, 0.5, 0.5], ["Cl", "3c", 0, 0.5, 0.5]], "relaxed_in": "r²SCAN+rVV10", "starting_structure": "a calculated one from the Materials Cloud three-dimensional crystals database, as copied in the data set Massive Atomic Diversity"}, "ground_state": {"method": "r²SCAN+rVV10", "program": "our DFT code", "energy_above_hull_meV_per_atom": 91, "magnetic_order": "none"}, "notes_on_the_results": {"notes": ["In r²SCAN it has an imaginary phonon, of 7i meV, away from Γ, so there are no harmonic vibrations to average over. So soft a mode depends on the functional and the meshes, and needn't mean that the crystal distorts. That phonon's wave vector is (0.5, 0.5, 0.5), in the reciprocal axes of the cell that is given.", "The vibrations are calculated without rVV10, in the cell that was relaxed with it, so this may come from the calculation and not from the crystal.", "The remaining notes are on the crystal's structure and ground state.", "Another structure of this formula, one built by analogy with a form of RbPbI₃, in space group Pnma, lies 72 meV per atom below the crystal."]}, "run_times": {"this_calculation": ["Our DFT code, r²SCAN single point (5 atoms, 5×5×5 k-mesh): 7 s on 4 vCPUs (Intel Xeon).", "Our DFT code, r²SCAN DFPT permittivity and Born charges with their ground state (5 atoms, 5×5×5 k-mesh, 7×7×7 k-mesh for the density and further k-points of its own for the field's response): 31 s on 4 vCPUs (AMD EPYC).", "The learned potential PET-OMAD, relaxation, and quasi-harmonic phonons in supercells (5-atom unit cell): 99 s on 4 vCPUs (AMD EPYC).", "The learned potential PET-MAD, relaxation, and quasi-harmonic phonons in supercells (5-atom unit cell): 34 s on 4 vCPUs (AMD EPYC)."]}}